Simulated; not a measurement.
{"formula": "Na4VS4", "space_group": "I-42m", "property": "band gap", "method": {"name": "HSE06, without phonons or spin–orbit coupling", "program": "dft", "known_error": "In our tests on 44 magnetic insulators of 3d metals, HSE06 missed the measured gap, mostly an edge of absorption, by 0.7 eV on average, and was usually too wide."}, "notes": ["Whether the gap is direct is judged in the zone of the magnetic cell, which is twice as large as the crystal's primitive cell and folds its bands.", "HSE06 can open a false gap in a magnetic chalcogenide, pnictide or intermetallic compound of V, Cr, Fe, Co or Ni that is really a metal, or make a real gap far too wide: in one of our tests three times the measured one.", "The remaining notes are on the crystal's structure and ground state.", "r²SCAN+rVV10 can choose the wrong magnetic order, or give one to a crystal that really has none."], "caution": "The crystal's structure or ground state is in some doubt; see the notes after the results.", "structure": {"cell": {"a": 6.564, "c": 10.728}, "sites": [["Na", "4c", 0, 0.5, 0], ["Na", "4e", 0, 0, 0.3093], ["V", "2a", 0, 0, 0], ["S", "8i", 0.1983, 0.1983, 0.1178]], "relaxed_in": "r²SCAN+rVV10", "starting_structure": "a calculated one from the Alexandria database"}, "values": {"band_gap_eV": 2.03, "gap_type": "indirect", "least_direct_gap_eV": 2.13}, "ground_state": {"method": "r²SCAN+rVV10", "program": "dft", "energy_above_hull_meV_per_atom": 88, "band_gap_eV": 0.39, "magnetic_order": "antiferromagnetic", "kind_of_order_is_decided_in_this_method": false}, "notes_on_the_results": {"notes": ["The remaining notes are on the crystal's structure and ground state.", "The magnetic order is undecided, since the lowest states are too close to rank with confidence.", "The gap depends on the order: in r²SCAN+rVV10 and on the same k-points, another state, with a net moment of 1.0 μB per formula unit, has no gap."]}, "run_times": {"this_property": ["HSE06 single point with band energies (18 atoms, 3×3×3 k-mesh, bands at 7 k-points, spin-polarised): 66 s on 16 vCPUs (Intel Xeon)."]}}